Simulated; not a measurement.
{"formula": "BiMg2O2(AsO4)", "space_group": "Cmcm", "property": "thermal expansion", "method": {"name": "harmonic phonons by finite displacements in r²SCAN", "program": "Our DFT code for the forces and phonopy 4.13 for the interpolation, with our own scripts for the force constants and sums", "known_error": "In our tests of r²SCAN, 11 of 136 crystals with a measured structure had an imaginary mode, and in 7 crystals whose lowest mode was at 20i to 73i cm⁻¹, VASP's lay within 9 cm⁻¹ of it."}, "notes": ["Wavevectors q are in the reciprocal axes of the conventional cell. After ≡ comes the shortest equivalent one.", "The vibrations are calculated without spin–orbit coupling, which can shift them with such heavy atoms.", "The remaining notes are on the crystal's structure and ground state.", "With spin–orbit coupling a gap in r²SCAN is usually too narrow, so it needn't be nearer the real one than the gap without."], "structure": {"cell": {"a": 7.895, "b": 12.276, "c": 5.4}, "sites": [["Bi", "4c", 0, 0.093, 0.25], ["Mg", "8g", 0.1951, 0.4081, 0.25], ["As", "4c", 0, 0.6982, 0.25], ["O", "8e", 0.1696, 0, 0], ["O", "8f", 0, 0.3825, 0.0051], ["O", "8g", 0.1759, 0.7729, 0.25]], "relaxed_in": "r²SCAN", "starting_structure": "a calculated one from the Materials Project"}, "values": {"mean_linear_expansion_at_300_K_1e-6_per_K": null}, "ground_state": {"method": "r²SCAN", "program": "our DFT code", "energy_above_hull_meV_per_atom": 12, "magnetic_order": "none"}, "notes_on_the_results": {"notes": ["No expansion was calculated, since the quasi-harmonic approximation needs every phonon to be real.", "There are imaginary modes at 4 of the 6 wavevectors that were calculated. The lowest calculated mode is 59i cm⁻¹ at the zone-boundary point q = (1, 0, 0) ≡ (0, 1, 0). It has 61% of its kinetic energy on O, 19% on As and 17% on Bi. O moves furthest. So the crystal would distort at 0 K, unless zero-point motion prevents it. Heat can make such a structure stable, which harmonic phonons can't show.", "The remaining notes are on the crystal's structure and ground state.", "Without spin–orbit coupling, a wide gap in r²SCAN of an oxide of Bi is typically within about 10% of the measured edge of absorption."]}, "run_times": {"this_property": ["Our DFT code, r²SCAN single point (20 atoms, 64 k-points): 25 s on 4 vCPUs (AMD EPYC).", "Our DFT code, r²SCAN single point, 81 runs: from 8 s (20 atoms, 64 k-points) to 34 s (40 atoms, 32 k-points) on 16 vCPUs (AMD EPYC), summing to 28 min.", "Our DFT code, r²SCAN DFPT permittivity and Born charges with their ground state (20 atoms, 48 k-points, further k-points of its own for the field's response): 12 s on 16 vCPUs (AMD EPYC).", "phonopy, phonon spectrum and thermal properties from given force constants (20 atoms): 5 s on 4 vCPUs (AMD EPYC).", "phonopy, phonon density of states from given force constants (20 atoms): 3 s on 4 vCPUs (AMD EPYC).", "Together these used 7.6 vCPU-hours."]}}